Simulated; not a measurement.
{"formula": "Ca2Ti3O8", "space_group": "P6_3mc", "property": "elastic stiffness", "method": {"name": "r²SCAN, from the stresses under small strains with the atoms relaxed, at 0 K", "program": "dft", "known_error": "In our tests of r²SCAN on semiconductors and insulators without moments, the bulk modulus was typically 6% from the measured one (167 crystals), and the shear modulus 4%, mostly too high (57)."}, "notes": ["The remaining notes are on the crystal's structure and ground state.", "The gap in r²SCAN is typically 20 to 30% too narrow, by our tests."], "caution": "Some of these results are doubtful; see the notes after them.", "values": {"bulk_modulus_GPa": null, "shear_modulus_GPa": null, "young_modulus_GPa": null, "poisson_ratio": null, "elastically_stable": null, "elastic_constants_GPa": null, "density_g_per_cm3": 3.53}, "structure": {"cell": {"a": 6.039, "c": 10.481}, "sites": [["Ca", "2b", "1/3", "2/3", 0], ["Ca", "2b", "1/3", "2/3", 0.4056], ["Ti", "6c", 0.163, 0.837, 0.6846], ["O", "2a", 0, 0, 0.0859], ["O", "2b", "1/3", "2/3", 0.785], ["O", "6c", 0.1558, 0.8442, 0.2748], ["O", "6c", 0.4772, 0.5228, 0.5804]], "relaxed_in": "r²SCAN", "starting_structure": "a calculated one from the Materials Project"}, "ground_state": {"method": "r²SCAN", "program": "dft", "energy_above_hull_meV_per_atom": 116, "magnetic_order": "none"}, "notes_on_the_results": {"notes": ["Two cells with opposite strains lie on average 0.07 meV per atom lower than they would if their stress were linear in the strain, so the stresses give no reliable elastic constants. That happens where the structure is a shallow saddle at 0 K, so that a small strain of either sign tips its atoms off their places.", "A linear fit to the stresses all the same gives, in GPa, C₁₁ = 225, C₁₂ = 91.8, C₁₃ = 85.0, C₃₃ = 170, C₄₄ = 16.2 (atoms relaxed under strains of about 1%, x along a and y in the plane of a and b). Hill's mean of those gives a bulk modulus of 126 GPa and a shear modulus of 36.3 GPa. These numbers may be far off, and don't count as results.", "The remaining notes are on the crystal's structure and ground state.", "Another structure of this formula, one from the Materials Project in space group C2/m, lies 107 meV per atom below the crystal."]}, "run_times": {"this_property": ["r²SCAN relaxation in a fixed cell for the elastic constants, 5 runs (26 atoms, 75 k-points): from 10 s (2 steps) to 61 s (11 steps) on 16 vCPUs (AMD EPYC), summing to 2.6 min."]}}